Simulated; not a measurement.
{"formula": "Cs3Sc2Br9", "space_group": "P6_3/mmc", "property": "orbital make-up of the electronic states", "method": {"name": "r²SCAN+rVV10, with Löwdin's projections of the states", "program": "our DFT code", "known_error": "In our tests on 61 crystals, our DFT code and VASP agreed within 0.05 eV on a centre and 1 point on a share nine times in ten, but another choice of orbitals often changes a share by 10 to 60% of itself, and typically moves a centre by 0.1 eV, or by 0.3 for an early metal's d and 0.7 for a metal's p."}, "notes": ["Our DFT code projects the states on free atoms' orbitals, made orthogonal by Löwdin's method, and our own script averages over energy, so counts and shares are approximate.", "A shell's centre is the mean energy of the middle 80% of its filled states, over all its element's atoms, and its marks are the means around their 10% and 90% points. Its count includes its share of the bonds, so a formally empty shell has one too.", "Energies are from the valence-band top, and states are counted down to −17 eV. A shell may have gaps between its marks, so its centre is a mean and needn't be a level. Weight in a distant band can pull a mark far out, and the centre too.", "The shares of the highest filled and the lowest empty state are means over any states that are degenerate with them. Those within 0.3 eV can differ, since a flatter band nearby can outweigh that state.", "The rest of the states lies in shells that aren't named, such as most elements' outer s, or in no orbital, as between the atoms. Most metals' empty p shells aren't projected on, so their neighbours' counts and shares take in part of that weight.", "The empty d shell of Cs isn't projected on, so the other atoms' shares take in part of that weight.", "The d shell of Sc is wide enough to take in part of the neighbours' states, so its weight in the filled states can be too high.", "These states are calculated without spin–orbit coupling, which would split Br 4p and Cs 5p.", "The remaining notes are on the crystal's structure and ground state.", "The gap of a halide in r²SCAN+rVV10 is typically 25 to 35% too narrow, by our tests."], "values": {"filled_shells": {"Cs 5p": {"electrons_per_atom": 6.0, "centre_eV": -6.57, "lower_mark_eV": -6.6, "upper_mark_eV": -6.5}, "Sc 3d": {"electrons_per_atom": 1.6, "centre_eV": null, "lower_mark_eV": null, "upper_mark_eV": -0.9}, "Br 4p": {"electrons_per_atom": 5.5, "centre_eV": -1.35, "lower_mark_eV": -2.6, "upper_mark_eV": -0.3}}, "shares_within_0.3_eV_of_the_valence_band_top_percent": {"Br 4p": 98, "Sc 3d": 1, "the rest": 1}, "shares_within_0.3_eV_of_the_conduction_band_bottom_percent": {"Sc 3d": 83, "Br 4p": 12, "the rest": 4}, "shares_of_the_highest_filled_state_percent": {"Br 4p": 100}, "shares_of_the_lowest_empty_state_percent": {"Sc 3d": 83, "Br 4p": 10, "the rest": 7}}, "structure": {"cell": {"a": 7.613, "c": 19.026}, "sites": [["Cs", "2b", 0, 0, 0.25], ["Cs", "4f", "1/3", "2/3", 0.0778], ["Sc", "4f", "1/3", "2/3", 0.6545], ["Br", "6h", 0.5078, 0.0156, 0.25], ["Br", "12k", 0.1674, 0.3348, 0.5861]], "relaxed_in": "r²SCAN+rVV10", "starting_structure": "a calculated one from the Materials Project"}, "ground_state": {"method": "r²SCAN+rVV10", "program": "our DFT code", "energy_above_hull_meV_per_atom": 0, "magnetic_order": "none"}, "notes_on_the_results": {"notes": ["Part of Sc 3d lies far down, among the s bands, which pull its lower mark down to −8.8 eV, and can pull its centre too, which comes out at −1.98 eV, so neither is given as a value.", "The highest energy at which Cs 5p holds most of the states is −6.44 eV, and the next band begins 2.90 eV above that."]}, "run_times": {"this_property": ["Our DFT code, r²SCAN+rVV10 single point with density of states (28 atoms, 48 k-points, 243-point k-mesh for the density of states): 60 s on 16 vCPUs (Intel Xeon)."]}}